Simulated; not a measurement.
{"formula": "BN", "space_group": "F-43m", "property": "a dopant's or impurity's charge states, levels and formation energy", "of": {"defect": "interstitial F"}, "series": ["Guests between the atoms in BN (F-43m)", "F between the atoms in different crystals"], "results": {"r²SCAN": {"method": {"name": "r²SCAN supercell at one k-point, searched from several starting structures in PBEsol, corrected for its size, and set against HSE06's band edges, with the energies of the states that are stable or nearly so from a larger supercell of 280 atoms", "program": "VASP 6.6.1 for the supercells and the alignment of the band edges, and our DFT code for the host's permittivities, gap in HSE06 and competing phases, with our own scripts for the search, the relaxations and the size correction", "known_error": "As it's run here, against 10 measured levels of interstitials (all in Si or Ge), this method was 0.08 eV off on average, or 7% of the gap (18% at worst), where guessing mid-gap is 27% off. Any that it didn't find in the gap (2) count as at its edge. That passed our mark. The tests of the method as it's run here weren't blind: the calculation, and our rules for which values count, were refined after results on those cases had been seen, though nothing was fitted to them. Formation energies were checked only for 8 interstitial 3d metals in Si, and were 0.43 eV (16%) from measured ones on average, and mostly too low.", "formation_energies": "They are VASP's, all lowered by 0.09 eV, which is our DFT code's difference from it on single points at a charge of 0, each with its own elements. That is because VASP's PAW files here are lighter."}, "values": {"host_band_gap_in_HSE06_eV": 5.79, "stable_charges": [1, 0, -1], "transition_levels": [{"charges": "+1/0", "above_valence_band_eV": 2.84, "below_conduction_band_eV": 2.95}, {"charges": "0/-1", "above_valence_band_eV": 3.84, "below_conduction_band_eV": 1.95}], "formation_energy_with_fermi_level_at_valence_band_top_eV": {"+1": 9.33, "0": 12.17, "-1": 16.01}, "formation_energy_with_fermi_level_in_mid_gap_eV": 12.17, "growth_for_these_energies": {"favours_the_defect": "most", "chemical_potentials_from_elements_at_0_K_eV": {"F": -3.47}, "in_equilibrium_with": ["N₂ gas at 1000 K and 1 bar", "solid BF₃ from the Materials Project"]}, "unpaired_electrons": {"+1": 0, "0": 1, "-1": 0}}, "bader_charges": {"method": "Bader's partition of r²SCAN's density in our DFT code, on VASP's structures and spins, in units of e. They are usually much smaller than formal charges.", "by_the_cell's_charge": {"+1": {"guest": -0.59, "nearest_neighbours": [{"element": "B", "count": 1, "mean_charge": 2.32, "in_the_perfect_crystal": 2.26}, {"element": "N", "count": 1, "mean_charge": -1.17, "in_the_perfect_crystal": -2.26}]}, "0": {"guest": -0.81, "nearest_neighbours": [{"element": "B", "count": 1, "mean_charge": 2.31, "in_the_perfect_crystal": 2.26}]}, "−1": {"guest": -0.93, "nearest_neighbours": [{"element": "B", "count": 4, "mean_charge": 2.23, "in_the_perfect_crystal": 2.26}]}}}, "second_code": {"method": "Our DFT code repeated the stable states in r²SCAN as single points on VASP's structures and spins, with its own PAW files and its own energies of the elements. It then searched each for a lower electronic state, with the spin free and the atoms held. The structures, the band edges, any change in a larger supercell and any hydrogen-like estimate are taken from the first calculation, so those aren't checked.", "levels_above_valence_band": {"(+1/0)": {"VASP_eV": 2.84, "dft_eV": 2.83, "difference_as_percent_of_the_gap": -0.2}, "(0/−1)": {"VASP_eV": 3.84, "dft_eV": 3.87, "difference_as_percent_of_the_gap": 0.5}}, "formation_energy_from_the_elements_in_mid_gap": {"VASP_eV": 8.79, "dft_eV": 8.7, "difference_as_percent": -1.0}, "search_by_charge": {"+1": "It found no state more than 0.05 eV lower.", "0": "It found no state more than 0.05 eV lower.", "−1": "It found no state more than 0.05 eV lower."}}, "g0w0": {"method": "Our DFT code ran G₀W₀ from r²SCAN, without spin–orbit coupling, on the host's own cell, with a k-mesh of 6×6×6, and on the defect's closed shells, with the supercell's 128 sites and one k-point. A closed shell's quasiparticle gives the level with the atoms held, and our own code corrects that for the cell's size, taking its charge as a point. VASP's energy of the relaxation that follows is added where an electron leaves, and subtracted where one arrives. A level that takes several electrons at once is the mean of its steps. These levels weren't converged in the cell's size or checked against measurements, and a d or f level can depend strongly on the functional from which G₀W₀ starts.", "host's_gap_eV": 6.64, "levels": {"(+1/0)": {"r²SCAN's_level_as_percent_of_HSE06's_gap": 49, "G₀W₀'s_level_above_its_valence_band_eV": 3.29, "as_percent_of_its_gap": 49, "steps": [{"from_charge": 1, "to_charge": 0, "G₀W₀'s_level_with_the_atoms_held_eV": 5.65, "r²SCAN's_relaxation_energy_eV": 2.16, "change_in_a_larger_supercell_eV": -0.2}]}, "(0/−1)": {"r²SCAN's_level_as_percent_of_HSE06's_gap": 66, "G₀W₀'s_level_above_its_valence_band_eV": 3.57, "as_percent_of_its_gap": 54, "steps": [{"from_charge": -1, "to_charge": 0, "G₀W₀'s_level_with_the_atoms_held_eV": 0.56, "r²SCAN's_relaxation_energy_eV": 2.85, "change_in_a_larger_supercell_eV": 0.15}]}}}}, "HSE06": {"method": {"name": "HSE06 supercell at one k-point, with the atoms relaxed from where r²SCAN left them after a search in PBEsol, and corrected for its size, with r²SCAN's changes of energy in a larger supercell of 280 atoms", "program": "Our DFT code, after the semilocal runs in VASP 6.6.1, with our own scripts for the search, the relaxations and the size correction", "known_error": "As it's run here, against 9 measured levels of interstitials (all in Si or Ge), this method was 0.13 eV off on average, or 12% of the gap (28% at worst), where guessing mid-gap is 26% off. Any that it didn't find in the gap (2) count as at its edge. That missed our pass mark, since it lacked over a fifth of the levels. It gave no value for 1 more. The tests of the method as it's run here weren't blind: the calculation, and our rules for which values count, were refined after results on those cases had been seen, though nothing was fitted to them."}, "values": {"host_band_gap_eV": 5.79, "stable_charges": [1, 0, -1], "transition_levels": [{"charges": "+1/0", "above_valence_band_eV": 2.82, "below_conduction_band_eV": 2.97}, {"charges": "0/-1", "above_valence_band_eV": 3.75, "below_conduction_band_eV": 2.04}]}}, "DD-RSH-CAM": {"method": {"name": "DD-RSH-CAM supercell at one k-point, with the atoms relaxed from where r²SCAN left them after a search in PBEsol, and corrected for its size, with r²SCAN's changes of energy in a larger supercell of 280 atoms", "program": "Our DFT code, after the semilocal runs in VASP 6.6.1, with our own scripts for the search, the relaxations and the size correction", "known_error": "As it's run here, against 9 measured levels of interstitials (all in Si or Ge), this method was 0.23 eV off on average, or 20% of the gap (54% at worst), and mostly too high, where guessing mid-gap is 26% off. Any that it didn't find in the gap (2) count as at its edge. That missed our pass mark, since it lacked over a fifth of the levels. It gave no value for 1 more. The tests of the method as it's run here weren't blind: the calculation, and our rules for which values count, were refined after results on those cases had been seen, though nothing was fitted to them."}, "values": {"host_band_gap_eV": 6.54, "stable_charges": [1, 0, -1], "transition_levels": [{"charges": "+1/0", "above_valence_band_eV": 3.25, "below_conduction_band_eV": 3.29}, {"charges": "0/-1", "above_valence_band_eV": 4.37, "below_conduction_band_eV": 2.17}]}}}, "agreement": "The functionals r²SCAN, HSE06 and DD-RSH-CAM agree that this defect can turn positive (a donor level) or negative (an acceptor level), and that it is stable at a charge of +1, 0 and −1. A level counts here however deep it is, and needn't dope the crystal. Of the levels that can be compared, (0/−1) differs most: r²SCAN, HSE06 and DD-RSH-CAM put it 66%, 65% and 67% of the way up their gaps, and differ by 2% of the gap. These results aren't independent: the hybrids start from r²SCAN's structures and spins, or from each other's, and try no other charge, and r²SCAN takes HSE06's band edges.", "formation_energy_from_the_elements_in_mid_gap": {"about": "The guest comes from its element at 0 K, and any atom that it replaces returns to its own, so no compound limits their chemical potentials. The Fermi level is in the middle of HSE06's gap, and each method has its own lowest charge there. The elements have r²SCAN's structures and magnetic orders in each method, but for weak moments and moves worth under 0.05 eV, and any change that r²SCAN found in a larger supercell is added in each. Unless it's noted otherwise, the r²SCAN and rev-vdW-DF2 values are VASP's, shifted by our DFT code's difference from it on single points in r²SCAN. The HSE06 value comes from the same code and supercells as its levels, with no dispersion forces. The rev-vdW-DF2 value comes from single points in VASP on r²SCAN's structures and spins, at each charge within 0.5 eV of the lowest in r²SCAN. HSE06's and rev-vdW-DF2's formation energies haven't been checked against measurements.", "r²SCAN": {"program": "VASP, shifted towards our DFT code", "charge": 0, "energy_eV": 8.7}, "HSE06": {"program": "our DFT code", "charge": 0, "energy_eV": 8.77, "by_charge_with_fermi_level_at_valence_band_top_eV": {"+1": 5.95, "0": 8.77, "−1": 12.52}}, "rev-vdW-DF2": {"program": "VASP, shifted towards our DFT code", "charge": 0, "energy_eV": 8.69}, "agreement": {"on_the_sign": "they agree", "spread_eV": 0.08, "spread_as_percent_of_the_mean_size": 1}}, "explaining_quantities": {"about": "These are for the first supercell, and the charges that came out stable, except those whose energy is only an estimate. Each functional relaxes from the last one's structure, and stops once it's predicted to gain under 8 meV more (16 in r²SCAN, after its first step), so distances may be a few hundredths of an Å off its own minimum, or still the last one's. One k-point can split bonds that should be equal, by as much as 6% for a soft centre in a narrow gap, and so a splitting of that size doesn't show a real distortion. A guest's move off its site may be false too. Orbitals are Kohn–Sham ones at the supercell's one k-point, which misses the band edges, and count from that functional's own valence-band top with no correction for the cell's charge, so they aren't transition levels. The nearest atoms needn't all be bonded.", "host_band_edges_on_r²SCAN's_structure_with_the_mean_potentials_aligned": {"r²SCAN": {"valence_band_top_eV": 0.0, "conduction_band_bottom_eV": 4.98}, "HSE06": {"valence_band_top_eV": -0.7, "conduction_band_bottom_eV": 5.09}}, "host_static_permittivity_in_r²SCAN_principal_values": [6.9, 6.9, 6.9], "r²SCAN": {"moments_and_shares": "within VASP's atomic spheres", "by_charge": {"+1": {"nearest_atoms_Å": {"B": [1.37, 2.0], "N": [1.39, 1.89]}, "largest_move_of_a_host_atom_Å": 0.53, "the_cell's_moment_μB": 0, "highest_filled_orbital": {"eV": -0.26, "percent_on_the_guest": 0}, "lowest_empty_orbital": {"eV": 4.18, "percent_on_the_guest": 24}}, "0": {"nearest_atoms_Å": {"B": [1.3, 1.81], "N": [1.67, 1.97]}, "largest_move_of_a_host_atom_Å": 0.67, "the_cell's_moment_μB": 1, "moment_on_the_guest_μB": 0.13, "highest_filled_orbital": {"eV": 1.74, "percent_on_the_guest": 20}, "lowest_empty_orbital": {"eV": 4.56, "percent_on_the_guest": 16}}, "-1": {"no_atom_moved_in_this_functional": true, "nearest_atoms_Å": {"B": [1.58, 1.59, 1.59, 1.6], "N": [1.96, 1.96, 1.96, 1.97, 1.97, 1.97]}, "largest_move_of_a_host_atom_Å": 0.16, "the_cell's_moment_μB": 0, "highest_filled_orbital": {"eV": 0.1, "percent_on_the_guest": 15}, "lowest_empty_orbital": {"eV": 5.8, "percent_on_the_guest": 0}}}}, "HSE06": {"moments_and_shares": "Hirshfeld's and Voronoi's, in our DFT code", "by_charge": {"+1": {"nearest_atoms_Å": {"N": [1.35, 1.9], "B": [1.37, 2.01]}, "largest_move_of_a_host_atom_Å": 0.51, "the_cell's_moment_μB": 0, "highest_filled_orbital": {"eV": -0.29, "percent_on_the_guest": 0}, "lowest_empty_orbital": {"eV": 5.72, "percent_on_the_guest": 13}}, "0": {"nearest_atoms_Å": {"B": [1.29, 1.82], "N": [1.66, 1.97]}, "largest_move_of_a_host_atom_Å": 0.67, "the_cell's_moment_μB": 1, "moment_on_the_guest_μB": 0.15, "highest_filled_orbital": {"eV": 1.54, "percent_on_the_guest": 16}, "lowest_empty_orbital": {"eV": 5.5, "percent_on_the_guest": 13}}, "-1": {"nearest_atoms_Å": {"B": [1.58, 1.58, 1.59, 1.6], "N": [1.96, 1.96, 1.96, 1.96, 1.96, 1.96]}, "largest_move_of_a_host_atom_Å": 0.16, "the_cell's_moment_μB": 0, "highest_filled_orbital": {"eV": -0.02, "percent_on_the_guest": 7}, "lowest_empty_orbital": {"eV": 6.63, "percent_on_the_guest": 0}}}}, "DD-RSH-CAM": {"moments_and_shares": "Hirshfeld's and Voronoi's, in our DFT code", "by_charge": {"+1": {"nearest_atoms_Å": {"N": [1.34, 1.91], "B": [1.36, 2.01]}, "largest_move_of_a_host_atom_Å": 0.5, "the_cell's_moment_μB": 0, "highest_filled_orbital": {"eV": -0.3, "percent_on_the_guest": 0}, "lowest_empty_orbital": {"eV": 6.74, "percent_on_the_guest": 7}}, "0": {"nearest_atoms_Å": {"B": [1.28, 1.82], "N": [1.66, 1.97]}, "largest_move_of_a_host_atom_Å": 0.67, "the_cell's_moment_μB": 1, "moment_on_the_guest_μB": 0.15, "highest_filled_orbital": {"eV": 1.19, "percent_on_the_guest": 15}, "lowest_empty_orbital": {"eV": 6.62, "percent_on_the_guest": 11}}, "-1": {"nearest_atoms_Å": {"B": [1.58, 1.58, 1.59, 1.6], "N": [1.96, 1.96, 1.96, 1.96, 1.96, 1.96]}, "largest_move_of_a_host_atom_Å": 0.16, "the_cell's_moment_μB": 0, "highest_filled_orbital": {"eV": -0.06, "percent_on_the_guest": 2}, "lowest_empty_orbital": {"eV": 7.41, "percent_on_the_guest": 0}}}}}, "structure": {"host": {"relaxed_in": "r²SCAN", "relaxed_by": "our DFT code", "cell": {"a": 3.61}, "sites": [["B", "4a", 0, 0, 0], ["N", "4c", 0.25, 0.25, 0.25]], "starting_structure": "a measured one from the Crystallography Open Database"}, "defect_in_r²SCAN": {"supercell_vectors_Å": [[-7.219, 0.0, 7.219], [0.0, 7.219, 7.219], [-7.219, 7.219, 0.0]], "the_16_nearest_atoms_from_the_guest_by_charge_Å": {"+1": [["B", -0.59, -0.54, -1.12], ["N", 0.92, 0.98, 0.33], ["N", -1.36, -1.31, 0.02], ["B", 1.65, -0.22, 1.11], ["B", -0.27, 1.69, 1.1], ["N", 0.56, -1.21, -1.79], ["N", -1.25, 0.61, -1.78], ["N", 0.61, -1.13, 1.88], ["N", -1.18, 0.65, 1.87], ["B", -0.33, -2.09, 0.96], ["B", -2.14, -0.28, 0.96], ["B", 1.58, 1.63, -0.85], ["N", 2.4, -1.12, 0.09], ["B", 1.48, -2.06, -0.81], ["N", -1.18, 2.45, 0.09], ["B", -2.11, 1.53, -0.81]], "0": [["B", 0.25, 0.88, -0.92], ["N", -1.43, -0.63, 0.58], ["B", -0.17, -1.29, 1.25], ["N", 0.97, 1.7, 0.19], ["N", 0.96, -0.23, -1.73], ["B", 1.75, 0.65, 1.13], ["B", 1.74, -1.16, -0.69], ["N", 0.81, -0.29, 2.06], ["N", 0.81, -2.09, 0.25], ["B", -1.97, 0.58, 1.21], ["N", -0.93, 1.55, -1.59], ["B", -1.96, -1.25, -0.63], ["N", 2.63, -0.26, 0.23], ["N", -0.96, 1.5, 2.01], ["B", -0.04, 2.45, 1.11], ["B", -0.05, -1.15, -2.48]], "-1": [["B", -0.91, 0.92, -0.91], ["B", 0.92, -0.92, -0.91], ["B", -0.91, -0.92, 0.93], ["B", 0.93, 0.92, 0.93], ["N", -1.96, 0.0, 0.01], ["N", 0.0, 0.0, -1.96], ["N", 0.01, -1.96, 0.01], ["N", 0.01, 0.0, 1.97], ["N", 0.01, 1.97, 0.01], ["N", 1.97, 0.0, 0.01], ["B", -0.9, -0.9, -2.74], ["B", -2.74, -0.9, -0.9], ["B", -0.9, -2.74, -0.9], ["B", 0.91, 0.91, -2.74], ["B", -2.74, 0.91, 0.91], ["B", -0.9, 2.75, 0.91]]}}}, "notes": {"on all the methods": ["Charges from +1 to −1 were calculated, in a supercell of 128 atoms whose images lie 10.2 Å apart. There, at one mean-value k-point, away from Γ, VASP relaxed 52 defect structures with PBEsol, and then, with r²SCAN, the best at each charge that the defect held. A relaxation stops, often at its first step in the second functional, once it is predicted to gain under 4 meV more in the first or 8 meV in the second (16 after its first step), and that gain is counted. One that runs out of steps may have up to 50 meV left. The size correction (after Kumagai and Oba) uses a static permittivity of 6.9. Of the structures in PBEsol, 36 began from random places, at charges of +1, 0 and −1. Where PBEsol left other forms near the best there, the lowest few were relaxed in r²SCAN too. Last, one in PBEsol began from the best structure of a nearby charge. That stage, with its finds carried to nearby charges, lowered the first supercell's own state by 0.07 eV at +1 and 0.13 eV at 0.", "Only its likeliest places and some random ones were calculated, so a lower one may have been missed.", "A guest that takes a host atom's site, and leaves that atom between the others, can count as this defect too, but the search often misses such forms. The values aren't compared with those of the two as separate defects, which may cost less.", "Only the nearest neighbours are listed, so longer bonds may be left out.", "Every value leaves out spin–orbit coupling, which in r²SCAN hardly changes the host's gap.", "The host was relaxed with its symmetry kept. On a coarser k-mesh that both codes took, VASP's gap with the supercell's PAW files differs from our DFT code's in HSE06 by −0.008 eV (−0.1%), and in DD-RSH-CAM by −0.005 eV (−0.1%).", "DD-RSH-CAM's share of exact exchange comes from the electronic permittivity in r²SCAN, and wasn't made self-consistent. Fitted to the screening in the random-phase approximation on r²SCAN's bands, its inverse range is 1.65 Å⁻¹.", "The search can still miss a lower structure. In 91 settled defects of a random sample, twelve further random starting structures at each charge that they held lowered the least energy at some Fermi level by over 0.1 eV in 11, in r²SCAN's first supercell. The median of those falls was 0.4 eV (17% of the gap), and the largest 1.9 eV. Counting unstable charges too, 27 of 424 states fell by over 0.1 eV. This record's values include no such further random structures.", "At a charge of +1 and 0, the stage with random starts replaced the search's earlier state, for a gain of under 0.5 eV. That earlier state didn't go on to any larger supercell or hybrid, where it could be the lower. ", "To scale any error here, 0.1 eV is 1.7% of this crystal's gap in HSE06. The tests and other runs of ours that the methods' notes cite mostly used earlier builds of the programs."], "on r²SCAN": ["Aligned by the mean electrostatic potential, HSE06's valence-band top lies 0.70 eV below r²SCAN's, and its conduction-band bottom 0.11 eV above r²SCAN's, whose gap is 4.98 eV with the supercell's settings. Unless it is said below, a deep level stays put while those edges move, so its depth changes by that edge's shift.", "With r²SCAN, VASP also relaxed the states that are stable or nearly so in a larger supercell, of 280 atoms whose images lie 13.0 Å apart, and corrected them likewise. That changed their energies by −0.07 eV at +1, −0.27 eV at 0 and −0.12 eV at −1. The results include those changes, while the structures and the relaxation that follows a capture are the first cell's. Any other charge takes the change of the nearest one that was repeated. Counting from the valence-band top, the first cell alone gave (+1/0) at 3.05 eV; (0/−1) at 3.69 eV. A still larger cell might move (+1/0), (0/−1) and the formation energy by up to as much again, either way.", "At a charge of −1, it has 4 B at 1.59 Å. At a charge of 0, with one unpaired electron and 63% of the atoms' spin on one N, it has 1 B at 1.30 Å. At a charge of +1, it has 1 B at 1.37 Å and 1 N at 1.39 Å.", "From its element at 0 K, whatever else that would form, it costs 3.47 eV less.", "At a charge of −1 the defect can capture a hole from the valence-band top, which frees 3.84 eV. Its luminescence isn't settled, since in one parabola the forces would account for under half of the relaxation within the cell (as where a bond forms or breaks, or more rarely where one k-point sets the two states' unlike orientations apart in energy). The atoms then move, by 5.1 amu^½ Å in mass-weighted distance. Any error in HSE06's gap passes into these energies.", "F₂ and N₂ are taken as no richer than at 1000 K and 1 bar, and all else is at 0 K.", "HSE06 often makes so wide a gap too narrow, by a few tenths of an eV or, in the widest, by over 2 eV, so levels may lie further from one edge or both than is given, and one just inside the true gap may be missed. The edges' error also passes into the formation energies of charged states, and of those with a shallow or localised carrier.", "The chemical potentials rest on energies at 0 K in r²SCAN, by our DFT code, of the elements, the host and any competing phases, each relaxed within its symmetry and searched for lower magnetic states in small cells. Those phases were picked from lists of known and predicted crystals by earlier calculations and learned potentials' estimates, so one may have been missed. Unmeasured cells that seem to be only the host with a little of the guest weren't counted.", "The potentials depend on a compound that is made of molecules, and is counted as a solid at 0 K. If it's a gas in a real growth, the defect's cost could differ by an eV or more."], "on HSE06": ["Our DFT code then relaxed the perfect cell and three of the defect's structures in HSE06, on the same lattice. The perfect cell's atoms hardly moved. The valence-band top is the perfect cell's highest level, moved by HSE06's step from its k-point to the true top, and the gap of 5.8 eV is HSE06's by our DFT code.", "At each structure's end our DFT code searched for a lower electronic state, with the net spin free. The atoms were held in that search, so it can miss a state that is lower only once they have moved. For the states that count it found none more than 0.03 eV lower.", "With r²SCAN, VASP also relaxed the states that are stable or nearly so in a larger supercell, of 280 atoms whose images lie 13.0 Å apart, and corrected them likewise. That changed their energies by −0.07 eV at +1, −0.27 eV at 0 and −0.12 eV at −1. HSE06 wasn't run in that cell, and its energies at those charges are given the same changes. A still larger cell might move a level by up to as much again, either way. Any other charge takes the change of the nearest one that was repeated.", "As the Fermi level rises through the gap, the defect's charge goes from +1 to 0, then −1. (+1/0) lies 2.82 eV above the valence-band top and 2.97 eV below the conduction-band bottom. (0/−1) lies 3.75 eV above the valence-band top and 2.04 eV below the conduction-band bottom.", "Counting from the valence-band top, the study from r²SCAN's energies, in the same gap, has (+1/0) at 2.84 eV; (0/−1) at 3.84 eV.", "At a charge of −1, it has 4 B at 1.59 Å. At a charge of 0, with one unpaired electron and 59% of the atoms' spin on one N, it has 1 B at 1.29 Å. At a charge of +1, it has 1 N at 1.35 Å and 1 B at 1.37 Å.", "The defect's own relaxation in HSE06 gained 0.04 eV at +1, 0.01 eV at 0 and 0.00 eV at −1.", "At a charge of −1 the defect can capture a hole from the valence-band top, which frees 3.75 eV. Its luminescence isn't settled, since in one parabola the forces would account for under half of the relaxation within the cell (as where a bond forms or breaks, or more rarely where one k-point sets the two states' unlike orientations apart in energy). The atoms then move, by 5.1 amu^½ Å in mass-weighted distance. Any error in HSE06's gap passes into these energies. The two charges' structures weren't found in matching places and orientations, and copies that are alike in the crystal can differ in energy in this supercell at its one k-point. So the final state was relaxed again from its copy nearest the initial structure, and ended 0.09 eV higher.", "HSE06 often makes so wide a gap too narrow, by a few tenths of an eV or, in the widest, by over 2 eV, so levels may lie further from one edge or both than is given, and one just inside the true gap may be missed.", "The search can miss holes that are trapped on separate anions, and the hybrid was given a further start for them only where its notes say so, on one choice of atoms. So a state with several holes may lie lower than any here, by some tenths of an eV or more, which would move or add levels on the valence band's side."], "on DD-RSH-CAM": ["Our DFT code then relaxed the perfect cell and three of the defect's structures in DD-RSH-CAM, on the same lattice. The perfect cell's atoms hardly moved. The valence-band top is the perfect cell's highest level, moved by DD-RSH-CAM's step from its k-point to the true top, and the gap of 6.5 eV is DD-RSH-CAM's by our DFT code. DD-RSH-CAM's share of exact exchange falls from 100% at short range to 22% at long range, which is the inverse of the crystal's electronic permittivity, and is half way between at 0.3 Å.", "At each structure's end our DFT code searched for a lower electronic state, with the net spin free. The atoms were held in that search, so it can miss a state that is lower only once they have moved. For the states that count it found none more than 0.03 eV lower.", "With r²SCAN, VASP also relaxed the states that are stable or nearly so in a larger supercell, of 280 atoms whose images lie 13.0 Å apart, and corrected them likewise. That changed their energies by −0.07 eV at +1, −0.27 eV at 0 and −0.12 eV at −1. DD-RSH-CAM wasn't run in that cell, and its energies at those charges are given the same changes. A still larger cell might move a level by up to as much again, either way. Any other charge takes the change of the nearest one that was repeated.", "As the Fermi level rises through the gap, the defect's charge goes from +1 to 0, then −1. (+1/0) lies 3.25 eV above the valence-band top and 3.29 eV below the conduction-band bottom. (0/−1) lies 4.37 eV above the valence-band top and 2.17 eV below the conduction-band bottom.", "Counting from the valence-band top, the study from r²SCAN's energies, in HSE06's gap of 5.8 eV, has (+1/0) at 2.84 eV; (0/−1) at 3.84 eV. That puts (+1/0) 2.95 eV and (0/−1) 1.95 eV below HSE06's conduction-band bottom.", "At a charge of −1, it has 4 B at 1.59 Å. At a charge of 0, with one unpaired electron and 61% of the atoms' spin on one N, it has 1 B at 1.28 Å. At a charge of +1, it has 1 N at 1.34 Å and 1 B at 1.36 Å.", "The defect's own relaxation in DD-RSH-CAM gained 0.06 eV at +1, 0.02 eV at 0 and 0.01 eV at −1.", "At a charge of −1 the defect can capture a hole from the valence-band top, which frees 4.37 eV. Its luminescence isn't settled, since in one parabola the forces would account for under half of the relaxation within the cell (as where a bond forms or breaks, or more rarely where one k-point sets the two states' unlike orientations apart in energy). The atoms then move, by 5.1 amu^½ Å in mass-weighted distance. Any error in DD-RSH-CAM's gap passes into these energies. The two charges' structures weren't found in matching places and orientations, and copies that are alike in the crystal can differ in energy in this supercell at its one k-point. So the final state was relaxed again from its copy nearest the initial structure, and ended 0.09 eV higher.", "The search can miss holes that are trapped on separate anions, and the hybrid was given a further start for them only where its notes say so, on one choice of atoms. So a state with several holes may lie lower than any here, by some tenths of an eV or more, which would move or add levels on the valence band's side."]}, "run_times": ["HSE06 single point, with a search for lower states, in our DFT code, 2 runs (128 to 129 atoms): 202 to 611 s each on 8 vCPUs (AMD EPYC, Intel Xeon).", "HSE06 relaxation, with a search for lower states, in our DFT code, 5 runs (128 to 129 atoms): 98 to 564 s each on 8 vCPUs (AMD EPYC, Intel Xeon).", "HSE06 band edges of the host in our DFT code (2 atoms): 6 s on 16 vCPUs (AMD EPYC).", "DD-RSH-CAM single point, with a search for lower states, in our DFT code, 2 runs (128 to 129 atoms): 370 to 1,874 s each on 8 vCPUs (AMD EPYC, Intel Xeon).", "DD-RSH-CAM relaxation, with a search for lower states, in our DFT code, 5 runs (128 to 129 atoms): 155 to 1,913 s each on 8 vCPUs (AMD EPYC, Intel Xeon).", "DD-RSH-CAM band edges of the host in our DFT code (2 atoms): 8 s on 16 vCPUs (AMD EPYC).", "HSE06 single point of a reference in our DFT code (2 atoms): 5 s on 8 vCPUs (AMD EPYC).", "r²SCAN single point, with a search for lower states, in our DFT code, 4 runs (128 to 129 atoms): 43 to 68 s each on 8 vCPUs (AMD EPYC, Intel Xeon).", "r²SCAN single point of a reference in our DFT code (2 atoms): 5 s on 8 vCPUs (AMD EPYC).", "G₀W₀ of the host in our DFT code (2 atoms): 15 s on 16 vCPUs (Intel Xeon).", "G₀W₀ of a doped supercell in our DFT code, 2 runs (129 atoms): 82 to 85 s each on 16 vCPUs (Intel Xeon)."]}